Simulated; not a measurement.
{"formula": "Ge2TeSe", "space_group": "R-3m", "property": "core-level shift in X-ray photoemission", "of": {"line": "Te 3d", "reference": "NiTe₂, in space group 164"}, "method": {"name": "r²SCAN without spin–orbit coupling, with a core electron taken out of one atom in a supercell of 64 atoms, and the valence electrons relaxed (ΔSCF). Our own script subtracts the reference crystal's result", "program": "VASP 6.6.1, with our DFT code and pydefect 0.10.1 for a charged supercell's images", "known_error": "In our tests on 31 lines of mostly covalent crystals with a gap and no oxygen or halogen, it missed the measured shifts by 0.3 eV on average, usually too high, and by about 0.9 in diamond, AlN and ZnS, while in ionic oxides most shifts were about 1 eV too high."}, "notes": ["The hole leaves the supercell charged. The screening part includes a correction of +0.03 eV for its periodic images, with the electrons' permittivity of 58.9 to 61.2 that our DFT code gives in r²SCAN.", "Counted from the valence band's top, as the known error's measurements of such crystals are too, a shift tells as much of that top as of the atom's charge. Counted from the Fermi level, as most spectra are, the line would lie higher by up to that top's real distance from the conduction band. The top is r²SCAN's, whose error differs between kinds of state, so a small shift between two crystals with unlike tops may be the functional's.", "If the valence band's top is mainly of the p states of Te, spin–orbit coupling would raise it, and the shift with it, by tenths of an eV.", "A positive shift is a higher binding energy than the reference's. The initial-state part is from the level's depth in the ground state, and the screening part is positive where the hole is screened less well than in the reference. Satellites, vibrations and surfaces are left out.", "The level's depth is from the crystal's own cell, and the screening part from two runs of the supercell with the same settings, with the hole and without. There the hole's atom is a species of its own, and the others may have softer PAW files.", "The reference was calculated at its measured structure.", "The remaining notes are on the crystal's structure and ground state.", "The ground state's two gaps alone don't show whether spin–orbit coupling has inverted the bands.", "With spin–orbit coupling a gap in r²SCAN is usually too narrow, unless the bands are inverted, so it needn't be nearer the real one than the gap without."], "caution": "The crystal's structure or ground state is in some doubt; see the notes after the results.", "values": {"binding_energy_from_the_valence_band_top_eV": 572.87, "binding_energy_shift_eV": 0.25, "initial_state_part_eV": -0.18, "screening_part_eV": 0.42, "counted_from": "the valence band's top", "reference_counted_from": "the Fermi level"}, "structure": {"cell": {"a": 4.108, "c": 20.02}, "sites": [["Ge", "6c", 0, 0, 0.2447], ["Te", "3a", 0, 0, 0], ["Se", "3b", 0, 0, 0.5]], "relaxed_in": "r²SCAN", "starting_structure": "a calculated one from the Materials Project"}, "ground_state": {"method": "r²SCAN", "program": "our DFT code", "energy_above_hull_meV_per_atom": 97, "magnetic_order": "none"}, "notes_on_the_results": {"notes": ["The remaining notes are on the crystal's structure and ground state.", "In r²SCAN, a gap as narrow as this crystal's is often half the real one, or less."]}, "run_times": {"this_property": ["Our DFT code, r²SCAN DFPT permittivity and Born charges with their ground state (4 atoms, 392 k-points, 16,807-point k-mesh for the density and further k-points of its own for the field's response): 1.9 min on 16 vCPUs (AMD EPYC).", "pydefect, image-charge correction: 2 s on 4 vCPUs (AMD EPYC).", "Its runs, timed or not, include those on its reference."]}}